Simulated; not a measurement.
{"formula": "Ba3In2Sn9", "space_group": "Immm", "property": "relaxed structure and formation energy", "method": {"name": "r²SCAN", "program": "dft", "known_error": "On alloys and other crystals with few anions or none in our tests, it missed measured formation enthalpies by 0.05 eV per atom and volumes by 1.5% on average. Its competing phases and elements may have used any of our builds. Put on one zero, their energies agreed within 0.13 meV per atom in nine of ten, but about one magnetic run in fifty ended in another state."}, "notes": ["The values with spin–orbit coupling rest on a further run, with no atom moved. All the others leave it out.", "The hull is built from a list of measured and predicted phases of these elements, in the same method. Most of those were relaxed by a learned potential and then loosely by DFT, which in a few left the potential's cell as it was.", "The states at the Fermi level are averaged over about 0.1 eV.", "A label such as Ba1 counts that element's sites, in the structure's order.", "The formation energy is relative to bcc Ba, tetragonal In and grey Sn.", "Our list of phases has no other structure of this formula, so none was compared.", "r²SCAN puts grey tin, the reference for Sn, about 0.1 eV per atom too far below white tin, the metal (against the real difference in Mehl et al., arXiv:2010.07168). So a metal's formation energy can be about 0.1 eV too high for each Sn atom, as our fit to measured intermetallics also finds, with a wide scatter. That changes its energy above the hull only where elemental Sn is a competing phase."], "caution": "Some of these results are doubtful; see the notes after them.", "values": {"formation_energy_eV_per_atom": -0.369, "energy_above_hull_meV_per_atom": 95, "cohesive_energy_eV_per_atom": 3.24, "band_gap_eV": 0.0, "states_at_fermi_level_per_eV_per_atom": 0.37, "unenhanced_sommerfeld_coefficient_mJ_per_K2_per_mol_of_atoms": 0.88, "density_g_per_cm3": 6.35, "volume_Å3_per_atom": 31.94, "magnetic_order": "none", "formation_energy_with_spin_orbit_eV_per_atom": -0.369, "band_gap_with_spin_orbit_eV": 0.0, "states_at_fermi_level_with_spin_orbit_per_eV_per_atom": 0.38, "dimensions_of_bonding": 3, "is_polar": false, "nearest_neighbours_Å": {"In–Sn": 3.01, "Sn–Sn": 3.04, "Ba–In": 3.55, "Ba–Sn": 3.76}, "neighbours": {"Ba1": "12 Sn (8 at 3.81 and 4 at 3.88 Å) and 2 Ba at 4.47 Å", "Ba2": "2 In at 3.55 Å, 14 Sn at 3.76 to 4.24 Å and 1 Ba at 4.47 Å", "In": "8 Sn (2 at 3.01, 2 at 3.41 and 4 at 3.45 Å, the nearest two 95° apart) and 2 Ba at 3.55 Å", "Sn1": "4 Sn at 3.41 Å, 4 In at 3.41 Å and 4 Ba at 3.85 Å", "Sn2": "4 Sn (1 at 3.04, 2 at 3.07 and 1 at 3.41 Å), 2 In at 3.45 Å and 4 Ba (2 at 3.76, 1 at 3.88 and 1 at 3.94 Å)", "Sn3": "1 In at 3.01 Å, 4 Sn (1 at 3.04, 2 at 3.07 and 1 at 3.25 Å) and 4 Ba (2 at 3.81 and 2 at 3.83 Å) [1 more Ba at 4.24 Å]"}, "lowest_mixture_of_other_formulas": [{"formula": "BaSn2", "space_group": "P-3m1", "share_of_atoms": 0.536, "formation_energy_eV_per_atom": -0.696, "structure_is_from": "the Materials Project"}, {"formula": "Sn", "share_of_atoms": 0.286}, {"formula": "BaIn4", "space_group": "I4/mmm", "share_of_atoms": 0.179, "formation_energy_eV_per_atom": -0.513, "structure_is_from": "the Materials Project"}], "energy_above_that_mixture_meV_per_atom": 95}, "structure": {"cell": {"a": 5.27, "b": 11.645, "c": 14.571}, "sites": [["Ba", "2a", 0, 0, 0], ["Ba", "4i", 0, 0, 0.3071], ["In", "4h", 0, 0.1857, 0.5], ["Sn", "2d", 0.5, 0, 0.5], ["Sn", "8l", 0, 0.2755, 0.15], ["Sn", "8l", 0, 0.3603, 0.3473]], "relaxed_in": "r²SCAN", "before_relaxation": {"source": "a calculated one from the Alexandria database", "space_group": "Immm", "cell": {"a": 5.31, "b": 11.849, "c": 14.341}, "sites": [["Ba", "2a", 0, 0, 0], ["Ba", "4i", 0, 0, 0.3048], ["In", "4h", 0, 0.1809, 0.5], ["Sn", "2d", 0.5, 0, 0.5], ["Sn", "8l", 0, 0.2741, 0.1465], ["Sn", "8l", 0, 0.3633, 0.3483]]}}, "notes_on_the_results": {"notes": ["DFT reaches this structure both by itself and after a learned potential has taken the relaxation's first steps. No distortion of lower symmetry was looked for, except any that an order of spins or orbitals brings, so the crystal may be unstable against one.", "In a separate calculation of its elastic constants at 0 K, a strain lowered the structure's energy, so it came out mechanically unstable. These values are for it undistorted.", "No moments survive from a start with parallel spins."]}, "run_times": {"relaxation_and_ground_state": ["The learned potential PET-MAD, first guess at the structure, which DFT may not use (14 atoms): 12 s on 4 vCPUs (AMD EPYC).", "r²SCAN single point, 3 runs (14 atoms): from 13 s (81 k-points, light settings) to 22 s (24 k-points, spin-polarised) on 4 vCPUs (AMD EPYC), summing to 55 s.", "r²SCAN single point, 2 runs (14 atoms): 6 s (81 k-points, spin-polarised, light settings) and 21 s (288 k-points) on 16 vCPUs.", "r²SCAN relaxation, 3 runs (14 atoms): from 8 s (45 k-points, 6 steps) to 42 s (288 k-points, 7 steps) on 16 vCPUs (Intel Xeon), summing to 75 s.", "r²SCAN single point with band energies (14 atoms, 135 k-points, bands at 116 k-points): 16 s on 16 vCPUs (AMD EPYC).", "r²SCAN single point with density of states (14 atoms, 60 k-points, 480-point k-mesh for the density of states): 13 s on 16 vCPUs (AMD EPYC).", "r²SCAN+SOC single point with density of states (14 atoms, 60 k-points, 480-point k-mesh for the density of states): 2.1 min on 16 vCPUs (Intel Xeon).", "Together these used 74 vCPU-minutes."]}}